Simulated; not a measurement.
{"fragment": "O2", "formula": "O2", "covered_by": "tmm*, 2 in the cell, or 2.0 a nm²", "abbreviations": {"tmm": "trimethylenemethane, C4H6"}, "face": "Ru(0001)", "about": "Part of a network of reactions for the thermal atomic layer deposition of Ru on itself. The slab was cut from the crystal at rev-vdW-DF2's lattice (a = 2.711, c = 4.276 Å), and is 6.4 Å thick, with its lowest 50% of atoms held. In rev-vdW-DF2's tests of this slab with Cl, CO and an adatom, a finer k-mesh than the energies' moved an energy of adsorption by up to 0.01 eV (0.5%), a wider cell (where the site was the same) by 0.01 eV (0.6%), and more held layers by 0.07 eV (3.3%), where the percentages are of those energies' mean size.", "method": "Plane-wave PAW DFT in our DFT code. rev-vdW-DF2 made the structures and vibrations, from starts that learned potentials proposed, and r²SCAN+rVV10, optB88-vdW and RPBE are single points on those structures. optB88-vdW is close kin to rev-vdW-DF2, so their agreement shows little. RPBE has no dispersion, so it binds large fragments too weakly, to the slab and to each other. A star marks what is adsorbed. Energies are electronic, with no zero-point energy unless they say so. PET-MAD ran with D3 dispersion. The slab is Ru64, with its lowest 32 atoms held, in a cell of 1.02 nm² by 22.5 Å, with a dipole correction. Its k-mesh is 2×2 shifted for structures and 3×3 shifted for energies, which are extrapolated from a Gaussian smearing of 0.2 eV. Each energy had a search for lower electronic states. rev-vdW-DF2's also tested for a magnet, and the other methods have spin only where it found one. In a bond or a structure the slab's atoms are marked (s) and the layer's (l), and z is from the slab's highest atom under the layer alone. Atoms count as bonded within 1.22 times the sum of their covalent radii plus 0.1 Å, and hollows of different stacking aren't told apart. Wavenumbers are with the slab held still, so by the reduced mass the stretch of a bond to one of its atoms is too low, by up to about half where that atom is much the lighter. The layer is held still too, so the stretch of a heavy atom's bond to one of its light atoms can be several times too low. The layer's copies are spectators, and whatever the equation names is added to them. Every structure has that same count, which stay whole on the slab but are arranged anew, and its energy is taken against the layer alone, as its own search arranged it, which needn't be the lowest way. What is added can squeeze the spectators into the rest of a small cell, which can cost more than on a wide face at this coverage. Only a metal atom that is added, bare or in a complex, may bond to spectators, and not if one of its ligands is their like. Any other bond to one counts as another species, and so as another step. Whether such a layer would form, or last at a process's temperature, isn't tested here.", "the_layer_alone_in_rev-vdW-DF2": {"copies_by_their_bonds": {"C to 1 Ru (×3)": 2}}, "known_errors": ["Against 9 binding energies of H, O and small molecules on Ru, Rh and Ir, derived from measurements, the mean absolute error was 0.33 eV (29% of the mean size) in rev-vdW-DF2, 0.49 (43%) in r²SCAN+rVV10, 0.33 (29%) in optB88-vdW and 0.29 (25%) in RPBE. In rev-vdW-DF2, all of them were too strong. RPBE's error is mostly that of NH₃ and two alkanes, which it binds too weakly or not at all. In rev-vdW-DF2, 7 differences between them of over 0.2 eV (0.61 on average) were 25% off, and 100% had the right sign. So rev-vdW-DF2 missed our pass mark (0.2 eV and 25%, with differences under 50% off and 85% right in sign). Trends between faces are barely tested. No measured case had a halogen, a precursor or a large ligand, or was on Mo or a compound.", "That check is of clean faces. Among spectators only two values were checked, water's binding among O on Ru and CO's barrier to burning among O on Rh (with 0.44 of a layer, against the measured 0.5), and the mean absolute error was 0.18 eV (20% of the mean size) in rev-vdW-DF2, 0.33 (37%) in r²SCAN+rVV10, 0.18 (21%) in optB88-vdW and 0.27 (30%) in RPBE. These are too few for a pass.", "A lower arrangement may exist. A fragment that is no step's reactant has seldom had such a start.", "Of 161 random states and tops on covered faces, a search twice as long from another seed found one lower by over 0.1 eV for 29 (18%), by 1.12 eV at most, and only a higher one for 25. It found one for 1 of the 2 that had none.", "In 14 random cases with no spin in the narrower cells, VASP's r²SCAN+rVV10 gave the saddles' heights over their two ends within 0.008 eV of this program's on average (1.0% of their mean size), and 0.04 eV at worst."], "search": "The learned potential PET-MAD relaxed 56 starts, and then 32 changes to the lowest. The starts brought the free molecule down onto the layer or into a hole in it, or took its poses from the clean face, so a lower form may lie behind a barrier. One more had DFT's state on the clean face, held while the spectators settled. Some were set aside, as it broke up (6 starts). Another learned potential relaxed the lowest again. DFT relaxed 5 of the proposed structures.", "reaction": "O2(g) → O2*", "its_energy_eV": {"covered": {"rev-vdW-DF2": -2.42, "r²SCAN+rVV10": -2.38, "optB88-vdW": -2.47, "RPBE": -1.51, "range": "0.96 eV, 44% of their mean size (0.09 eV without RPBE)", "signs": "agree"}}, "in_rev-vdW-DF2": {"bonded": "O to 2 Ru; O to 1 Ru", "bonds_to_the_slab_Å": {"O1–Ru(s)": [2.09, 2.16], "O2–Ru(s)": [1.95]}, "own_bonds_Å": {"O1–O2": 1.54}, "bader_charge_e": -0.97, "bader_charges_e": {"O1": -0.51, "O2": -0.47}, "work_function_eV": {"the_layer_alone": 4.29, "with_it": 4.55}, "wavenumbers_cm-1": "126 162 214 276 445 528", "to_the_nearest_spectators_Å": ["O2–H(l) 2.48", "O2–H(l) 2.62"], "structure_Å": "O1 0.00 0.00 1.64; O2 -0.12 -1.52 1.84; Ru(s) -1.26 0.30 0.00; Ru(s) 1.36 0.27 -0.01; Ru(s) 0.07 -2.07 -0.02; H(l) 2.04 -2.55 2.51; H(l) -0.46 -4.02 2.54"}, "notes": ["So that value says nothing of the layer's effect, and isn't given."], "doubts": ["Some of these results are doubtful; see the notes after them."], "notes_on_the_results": {"doubts": ["In rev-vdW-DF2 1 of 5 starts of O2* didn't stay as they were. The lowest of those became 2 O*, 2.93 eV below the given state, which may be short-lived.", "On PET-MAD 6 of 56 starts of O2* broke up, so it may split where it reaches the slab, as most of those starts put it in a ready hole in the layer. Its state is only the lowest that stayed whole."]}, "run_times": ["a search for a fragment's layers with the learned potential PET-MAD (124 atoms): 1,843 s on 16 vCPUs (AMD EPYC).", "anneals by molecular dynamics, and relaxations with a learned potential, and not DFT (84 atoms): 95 s on one shared H100.", "relaxations with a learned potential, and not DFT, 2 runs (84 to 86 atoms): 2 s each on one shared H100.", "rev-vdW-DF2 relaxation of a slab in our DFT code, 9 runs (84 to 86 atoms): 69 to 898 s each on 16 vCPUs (AMD EPYC, Intel Xeon).", "rev-vdW-DF2 single point on a slab in our DFT code, with a search for lower electronic states, 4 runs (84 to 86 atoms): 44 to 492 s each on 16 vCPUs (AMD EPYC, Intel Xeon).", "a search for a fragment's poses with the learned potential PET-MAD (66 atoms): 117 s on 16 vCPUs (AMD EPYC).", "a search for a fragment's poses among spectators with the learned potential PET-MAD (86 atoms): 161 s on 16 vCPUs (AMD EPYC).", "a search for spectators' places around a held fragment with the learned potential PET-MAD (86 atoms): 109 s on 16 vCPUs (Intel Xeon).", "r²SCAN+rVV10 single point on a slab in our DFT code, with a search for lower electronic states, 2 runs (84 to 86 atoms): 140 to 561 s each on 16 vCPUs (AMD EPYC, Intel Xeon).", "optB88-vdW single point on a slab in our DFT code, with a search for lower electronic states, 2 runs (84 to 86 atoms): 50 to 148 s each on 16 vCPUs (AMD EPYC, Intel Xeon).", "RPBE single point on a slab in our DFT code, with a search for lower electronic states, 2 runs (84 to 86 atoms): 44 to 92 s each on 16 vCPUs (AMD EPYC, Intel Xeon).", "rev-vdW-DF2 force constants of an adsorbate by finite differences in our DFT code (86 atoms): 296 s on 16 vCPUs (Intel Xeon)."]}